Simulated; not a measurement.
{"formula": "BaCaAu10", "space_group": "Pmmm", "property": "orbital make-up of the electronic states", "method": {"name": "r²SCAN, with Löwdin's projections of the states", "program": "our DFT code", "known_error": "In our tests on 61 crystals, our DFT code and VASP agreed within 0.05 eV on a centre and 1 point on a share nine times in ten, but another choice of orbitals often changes a share by 10 to 60% of itself, and typically moves a centre by 0.1 eV, or by 0.3 for an early metal's d and 0.7 for a metal's p."}, "notes": ["Our DFT code projects the states on free atoms' orbitals, made orthogonal by Löwdin's method, and our own script averages over energy, so counts and shares are approximate.", "A shell's centre is the mean energy of the middle 80% of its filled states, over all its element's atoms, and its marks are the means around their 10% and 90% points. Its count includes its share of the bonds, so a formally empty shell has one too.", "Energies are from the Fermi level, and states are counted down to −12 eV, or −17 for Ba 5p. A shell may have gaps between its marks, so its centre is a mean and needn't be a level. Weight in a distant band can pull a mark far out, and the centre too.", "Densities of states are of both spins, and are converged to about 5%, except beside narrow peaks and in dips. Those at the Fermi level are averaged over about 0.1 eV, so beside a steep edge they take in its tail.", "The empty d shells of Ba and Ca are projected on for the shares, and not for the counts.", "The d shells of Ba and Ca are wide enough to take in part of the neighbours' states, so their weight at the Fermi level can be too high.", "These states are calculated without spin–orbit coupling, which would split Au 5d and Ba 5p."], "caution": "Some of these results are doubtful; see the notes after them.", "structure": {"cell": {"a": 4.63, "b": 5.664, "c": 9.805}, "sites": [["Ba", "1a", 0, 0, 0], ["Ca", "1g", 0, 0.5, 0.5], ["Au", "1d", 0.5, 0, 0.5], ["Au", "1f", 0.5, 0.5, 0], ["Au", "2q", 0, 0, 0.3429], ["Au", "2r", 0, 0.5, 0.1824], ["Au", "4v", 0.5, 0.2508, 0.2531]], "relaxed_in": "r²SCAN", "starting_structure": "a calculated one from the Alexandria database"}, "values": {"filled_shells": {"Ba 5p": {"electrons_per_atom": 6.0, "centre_eV": -13.91, "lower_mark_eV": -14.0, "upper_mark_eV": -13.4}, "Au 5d": {"electrons_per_atom": 9.8, "centre_eV": -4.62, "lower_mark_eV": -6.4, "upper_mark_eV": -2.9}}, "states_at_the_fermi_level_per_eV_per_atom": 0.34, "mean_states_per_eV_per_atom_in_ranges_from_the_fermi_level": {"−1.5 to 0 eV": 0.24, "−0.3 to 0 eV": 0.29, "0 to 0.3 eV": 0.4, "0 to 1.5 eV": 0.43}, "shares_at_the_fermi_level_percent": {"Au 5d": 23, "Ba 5d": 13, "Ca 3d": 7, "the rest": 58}, "states_at_the_fermi_level_per_eV_per_atom_of_its_element": {"Ba 5d": 0.51, "Ca 3d": 0.29, "Au 5d": 0.092}}, "ground_state": {"method": "r²SCAN", "program": "our DFT code", "energy_above_hull_meV_per_atom": 3, "magnetic_order": "none"}, "notes_on_the_results": {"notes": ["Within 1.5 eV of the Fermi level the density of states, per eV and atom and averaged over about 0.1 eV, is highest (0.47) at +1.35 eV. Within 1.5 eV of the Fermi level it is lowest (0.19) at −0.85 eV.", "The rest of the states lies in shells that aren't named, such as most elements' outer s, or in no orbital, as between the atoms. At the Fermi level it is so large that the named shells are a poor description. Most metals' empty p shells aren't projected on, so their neighbours' counts and shares take in part of that weight."]}, "run_times": {"this_property": ["Our DFT code, r²SCAN single point with density of states, 2 runs (12 atoms, 224 k-points, 1,176-point k-mesh for the density of states): 39 to 53 s each on 16 vCPUs (AMD EPYC).", "Of these, the runs added for the analysis of the shells (methods run: r²SCAN) used 14 vCPU-minutes.", "Of these, the runs added for the analysis of the Fermi level (methods run: r²SCAN) used 10 vCPU-minutes.", "A calculation may also rest on runs that weren't added for it."]}}